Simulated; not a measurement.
{"formula": "C8H4N2S2", "space_group": "P2_1/c", "property": "relaxed structure and formation energy", "method": {"name": "r²SCAN+rVV10", "program": "dft", "known_error": "On molecular and organic crystals with hydrogen in our tests, none with a Hubbard U, it put 14 formation energies 0.1 eV per atom below their measured enthalpies, and made volumes 5% too small, on average. Its competing phases and elements may have used any of our builds. Put on one zero, their energies agreed within 0.13 meV per atom in nine of ten, but about one magnetic run in fifty ended in another state."}, "notes": ["A learned potential took the relaxation's first steps, and DFT finished it. No distortion of lower symmetry was looked for, except any that an order of spins or orbitals brings, so the crystal may be unstable against one.", "The hull is built from a list of measured and predicted phases of these elements, in the same method. Most of those were relaxed by a learned potential and then loosely by DFT, which in a few left the potential's cell as it was.", "The formation energy leaves out zero-point energy, which matters with so much hydrogen.", "The cohesive energy is relative to free atoms, and not to free molecules.", "An organic compound can lie far above the hull and still keep, since its bonds change only over high barriers.", "The groups are judged by their atoms' distances, and leave out bonds to metals.", "A label such as C1 counts that element's sites, in the structure's order.", "The formation energy is relative to graphite, H₂ molecules, N₂ molecules and orthorhombic S₈.", "Our list of phases has no other structure of this formula, so none was compared.", "In a crystal of molecules, the gap in r²SCAN+rVV10 was typically 35 to 45% narrower than by G₀W₀ in our tests."], "structure": {"cell": {"a": 3.816, "b": 15.897, "c": 6.937, "beta": 120.06}, "sites": [["C", "4e", 0.0167, 0.0844, 0.0567], ["C", "4e", 0.2971, 0.5527, 0.6504], ["C", "4e", 0.3188, 0.0312, 0.2095], ["C", "4e", 0.3175, 0.7023, 0.5823], ["H", "4e", 0.4062, 0.7323, 0.0991], ["H", "4e", 0.4404, 0.556, 0.1345], ["N", "4e", 0.0077, 0.6694, 0.4116], ["S", "4e", 0.384, 0.1346, 0.6989]], "relaxed_in": "r²SCAN+rVV10", "before_relaxation": {"source": "a measured one from the Crystallography Open Database", "space_group": "P2_1/c", "cell": {"a": 3.861, "b": 16.025, "c": 7.047, "beta": 120.88}, "sites": [["C", "4e", 0.015, 0.0837, 0.055], ["C", "4e", 0.2975, 0.552, 0.6505], ["C", "4e", 0.3188, 0.0313, 0.2078], ["C", "4e", 0.3203, 0.7006, 0.5841], ["H", "4e", 0.3824, 0.743, 0.0908], ["H", "4e", 0.4734, 0.5514, 0.1577], ["N", "4e", 0.0107, 0.669, 0.4136], ["S", "4e", 0.3818, 0.1332, 0.6984]]}}, "values": {"formation_energy_eV_per_atom": 0.083, "energy_above_hull_meV_per_atom": 226, "cohesive_energy_eV_per_atom": 5.34, "band_gap_eV": 3.06, "gap_is_direct": true, "least_direct_gap_eV": 3.06, "density_g_per_cm3": 1.75, "volume_Å3_per_atom": 11.38, "magnetic_order": "none", "covalent_groups_of_non_metals_per_formula_unit": {"C8H4N2S2": 1}, "dimensions_of_bonding": 0, "is_polar": false, "nearest_neighbours_Å": {"C–H": 1.08, "C–N": 1.29, "C–C": 1.39, "C–S": 1.73}, "neighbours": {"C1": "1 N at 1.38 Å and 2 C at 1.39 and 1.42 Å", "C2": "2 C at 1.39 and 1.42 Å (122° apart) and 1 S at 1.73 Å", "C3": "1 H at 1.08 Å and 2 C at 1.39 Å (C–C–C 117°)", "C4": "1 H at 1.08 Å, 1 N at 1.29 Å and 1 S at 1.74 Å (N–C–S 117°)", "H1 and H2": "1 C at 1.08 Å", "N": "2 C at 1.29 and 1.38 Å (111° apart)", "S": "2 C at 1.73 and 1.74 Å (89° apart)"}, "lowest_mixture_of_other_formulas": [{"formula": "C", "share_of_atoms": 0.475}, {"formula": "(NH4)2S5", "space_group": "P2_1/c", "share_of_atoms": 0.375, "formation_energy_eV_per_atom": -0.3, "structure_is_from": "the Materials Project"}, {"formula": "C3H6N6", "space_group": "P2_1/c", "share_of_atoms": 0.125, "formation_energy_eV_per_atom": -0.23}, {"formula": "N2", "space_group": "P4_2/mnm", "share_of_atoms": 0.025, "formation_energy_eV_per_atom": -0.047, "structure_is_from": "the Materials Project"}], "energy_above_that_mixture_meV_per_atom": 226}, "measured": ["Measured at 153 K: a = 3.861 Å, b = 16.025 Å, c = 7.047 Å and β = 120.88° (Journal of Organic Chemistry, 2010; COD 4025173). The relaxed volume is 2.7% smaller. In the measured cell, the relaxed fractional coordinates put every atom but H within 0.03 Å of its measured place, and every H within 0.19 Å. A measured place of H is often rough, above all where it was found with X-rays, which hardly see H and put it too near the atom that it is bonded to.", "Measured: volume 11.69 Å³/atom (153 K, diffraction)."], "notes_on_the_results": {"notes": ["The strongest bonds, judged by their lengths, form separate C₈H₄N₂S₂ groups, and the shortest contact between those is H–N at 2.45 Å. Between atoms other than H it is C–N at 3.21 Å.", "No moments survive from a start with parallel spins.", "The band gap is direct, at Γ. The conduction bands are as low at a point near k = (0.14, 0, −0.41), to within 0.01 eV. Here k is in the reciprocal axes of the conventional cell."]}, "run_times": {"relaxation_and_ground_state": ["The learned potential PET-MAD, first guess at the structure, which DFT may not use (32 atoms): 18 s on 4 vCPUs (AMD EPYC).", "r²SCAN+rVV10 single point (32 atoms, 24 k-points, spin-polarised): 10 s on 16 vCPUs (AMD EPYC).", "r²SCAN+rVV10 relaxation, 3 runs (32 atoms): from 7 s (24 k-points, 2 steps) to 18 s (24 k-points, 12 steps) on 16 vCPUs (AMD EPYC), summing to 37 s.", "r²SCAN+rVV10 single point with band energies, 2 runs (32 atoms, 24 k-points): 6 s (bands at 16 k-points) and 12 s (bands at 79 k-points) on 16 vCPUs (AMD EPYC).", "Together these used 19 vCPU-minutes."]}}